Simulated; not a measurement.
{"formula": "Sr2Pd5Zn5", "space_group": "Pmmm", "property": "orbital make-up of the electronic states", "method": {"name": "r²SCAN, with Löwdin's projections of the states", "program": "our DFT code", "known_error": "In our tests on 61 crystals, our DFT code and VASP agreed within 0.05 eV on a centre and 1 point on a share nine times in ten, but another choice of orbitals often changes a share by 10 to 60% of itself, and typically moves a centre by 0.1 eV, or by 0.3 for an early metal's d and 0.7 for a metal's p."}, "notes": ["Our DFT code projects the states on free atoms' orbitals, made orthogonal by Löwdin's method, and our own script averages over energy, so counts and shares are approximate.", "A shell's centre is the mean energy of the middle 80% of its filled states, over all its element's atoms, and its marks are the means around their 10% and 90% points. Its count includes its share of the bonds, so a formally empty shell has one too.", "In our tests against measurement (in arXiv:1505.05245 and arXiv:2007.11150), r²SCAN put the d states of Zn and Cd 1.6 to 3.2 eV too high.", "Energies are from the Fermi level, and states are counted down to −12 eV, or −17 for Zn 3d. A shell may have gaps between its marks, so its centre is a mean and needn't be a level. Weight in a distant band can pull a mark far out, and the centre too.", "Densities of states are of both spins, and are converged to about 5%, except beside narrow peaks and in dips. Those at the Fermi level are averaged over about 0.1 eV, so beside a steep edge they take in its tail.", "The empty d shell of Sr is projected on for the shares, and not for the counts.", "The d shell of Sr is wide enough to take in part of the neighbours' states, so its weight at the Fermi level can be too high."], "caution": "Some of these results are doubtful; see the notes after them.", "values": {"filled_shells": {"Pd 4d": {"electrons_per_atom": 9.6, "centre_eV": -3.0, "lower_mark_eV": -4.5, "upper_mark_eV": -1.7}, "Zn 3d": {"electrons_per_atom": 10.0, "centre_eV": -7.46, "lower_mark_eV": -7.8, "upper_mark_eV": -7.1}}, "states_at_the_fermi_level_per_eV_per_atom": 0.31, "mean_states_per_eV_per_atom_in_ranges_from_the_fermi_level": {"−1.5 to 0 eV": 0.37, "−0.3 to 0 eV": 0.3, "0 to 0.3 eV": 0.34, "0 to 1.5 eV": 0.45}, "shares_at_the_fermi_level_percent": {"Sr 4d": 23, "Pd 4d": 19, "Zn 3d": 1, "the rest": 57}, "states_at_the_fermi_level_per_eV_per_atom_of_its_element": {"Sr 4d": 0.43, "Pd 4d": 0.14, "Zn 3d": 0.008}}, "structure": {"cell": {"a": 4.196, "b": 5.424, "c": 9.637}, "sites": [["Sr", "1a", 0, 0, 0], ["Sr", "1g", 0, 0.5, 0.5], ["Pd", "1d", 0.5, 0, 0.5], ["Pd", "2q", 0, 0, 0.3152], ["Pd", "2r", 0, 0.5, 0.1661], ["Zn", "1f", 0.5, 0.5, 0], ["Zn", "4v", 0.5, 0.25, 0.2541]], "relaxed_in": "r²SCAN", "starting_structure": "a calculated one from the Alexandria database"}, "ground_state": {"method": "r²SCAN", "program": "our DFT code", "energy_above_hull_meV_per_atom": 27, "magnetic_order": "none"}, "notes_on_the_results": {"notes": ["Within 1.5 eV of the Fermi level the density of states, per eV and atom and averaged over about 0.1 eV, is highest (0.74) at the lower end of that range. Within 1.5 eV of the Fermi level it is lowest (0.20) at −0.55 eV.", "The rest of the states lies in shells that aren't named, such as most elements' outer s, or in no orbital, as between the atoms. At the Fermi level it is so large that the named shells are a poor description. Most metals' empty p shells aren't projected on, so their neighbours' counts and shares take in part of that weight."]}, "run_times": {"this_property": ["Our DFT code, r²SCAN single point with density of states, 2 runs (12 atoms, 252 k-points, 1,344-point k-mesh for the density of states): 37 to 39 s each on 16 vCPUs (AMD EPYC).", "Of these, the runs added for the analysis of the shells (methods run: r²SCAN) used 10 vCPU-minutes.", "Of these, the runs added for the analysis of the Fermi level (methods run: r²SCAN) used 9.9 vCPU-minutes.", "A calculation may also rest on runs that weren't added for it."]}}